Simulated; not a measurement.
{"formula": "KPb2YBr8", "space_group": "P2/m", "property": "refractive index and optical absorption", "method": {"name": "r²SCAN+rVV10 by independent particles, moved to HSE06's gap, without excitons, local fields, phonons or spin–orbit coupling", "program": "dft", "known_error": "In our tests on 54 crystals with direct gaps over 1.2 eV, it missed the refractive index measured below the gap by 3% on average, while Abbe numbers were about a quarter too high, and absorption near the edge was often only half the measured."}, "notes": ["If p, d or f levels of Pb form a band edge, spin–orbit coupling mixes them, which can brighten a weak or forbidden transition, though not one that parity forbids, and can shrink the spread between polarisations.", "The onsets share the error of HSE06's gap. In our tests on ten halides of Tl or Pb, HSE06 without spin–orbit coupling missed the measured gap by 0.3 eV on average, either way.", "If this is a halide perovskite, its gap with the coupling is far too narrow: in our tests by 0.5 eV with germanium, and in static cubic cells by 1.1 to 2.1 with tin and 1.5 with lead.", "Coordinates of k are in the reciprocal axes of the conventional cell.", "The remaining notes are on the crystal's structure and ground state.", "The gap of a halide in r²SCAN+rVV10 is typically 25 to 35% too narrow, by our tests.", "With spin–orbit coupling a gap in r²SCAN+rVV10 is usually too narrow, so it needn't be nearer the real one than the gap without."], "caution": "Some of these results are doubtful; see the notes after them.", "values": {"refractive_index_at_long_wavelengths": 1.98, "electronic_permittivity": 3.92, "refractive_index_at_589_nm": 2.06, "refractive_index_at_589_nm_by_polarisation": {"at 38° from c": 2.02, "at 38° from a": 2.07, "along b": 2.08}, "birefringence_at_long_wavelengths": 0.047, "birefringence_at_589_nm": 0.052, "abbe_number": 18, "onset_of_direct_absorption_at_1_per_μm_eV": 4.12, "onset_above_band_gap_eV": 0.21, "onset_of_direct_absorption_at_10_per_μm_eV": 4.36, "direct_absorption_at_589_nm_per_μm": 0, "efficiency_of_an_ideal_solar_cell_0.5_μm_thick_by_direct_absorption_percent": 0.0}, "structure": {"cell": {"a": 6.714, "b": 9.012, "c": 7.093, "beta": 90.69}, "sites": [["K", "1a", 0, 0, 0], ["Pb", "2l", 0.5, 0.2494, 0.5], ["Y", "1b", 0, 0.5, 0], ["Br", "2m", 0.2559, 0, 0.6295], ["Br", "2n", 0.2265, 0.5, 0.6674], ["Br", "4o", 0.2498, 0.2791, 0.1439]], "relaxed_in": "r²SCAN+rVV10", "starting_structure": "a calculated one from the Alexandria database"}, "ground_state": {"method": "r²SCAN+rVV10", "program": "dft", "energy_above_hull_meV_per_atom": 54, "magnetic_order": "none"}, "notes_on_the_results": {"notes": ["Every transition is moved up by 0.49 eV, which makes the least direct gap 3.90 eV, as in HSE06. That is also its band gap.", "The transition across r²SCAN+rVV10's least direct gap, at the zone-boundary point k = (0.5, 0, 0), is forbidden or nearly so: its Kane energy 2|p|²/m is under 0.01 eV. The first transition at that point whose mean Kane energy is 1 eV or more lies 0.63 eV higher.", "Some polarisation reaches 1 per μm at 4.09 eV, and at 4.49 eV all of them do, a spread of 0.40 eV. The first polarisation lies at 26° from c and the last along b, 90° apart.", "Up to 11 eV, the mean ε₂, smoothed by 0.1 eV, has a peak of 7.2 at 5.9 eV.", "Spin–orbit coupling, which is left out, narrows the least direct gap by 0.65 eV, and may move the onsets by as much."]}, "run_times": {"this_property": ["HSE06 single point with band energies (12 atoms, 12 k-points, bands at 7 k-points): 22 s on 16 vCPUs (Intel Xeon).", "r²SCAN+rVV10 single point with independent-particle optics (12 atoms, 36 k-points, 18-point k-mesh for the optics, 130 bands, k·p interpolation between the k-points): 91 s on 4 vCPUs (Intel Xeon).", "r²SCAN+rVV10 single point with independent-particle optics (12 atoms, 36 k-points, 1 k-point for the optics, 35 empty bands): 44 s on 4 vCPUs (Intel Xeon).", "Together these used 15 vCPU-minutes."]}}